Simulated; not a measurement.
{"property": "adsorption energy", "adsorbate": "Hthd", "adsorbate_name": "2,2,6,6-tetramethyl-3,5-heptanedione (enol)", "adsorbate_formula": "C11H20O2", "surface": "TiN(111), with a full layer of O in the places of the next N, and H on one O in three", "series": ["Adsorption of the β-diketones on TiN(111), with a full layer of O in the places of the next N, and H on one O in three, changing the end groups", "Adsorption of Hthd on the metals, nitrides and oxides that meet in selective deposition, changing the surface", "Adsorption of Hthd on TiN(111), changing how the surface is ended"], "definition": "The energy of the slab with one adsorbate, less those of the relaxed clean slab and the free adsorbate, so that a negative one means binding. It has no zero-point, thermal or spin–orbit term.", "method": "Plane-wave PAW DFT, with a dipole correction and Gaussian smearing of 0.2 eV, extrapolated to none. r²SCAN+rVV10 relaxed the slabs at a cutoff of 570 eV with a shifted 2×2 mesh, and their energies are single points with a shifted 3×3 mesh. rev-vdW-DF2 and vdW-DF2 each relaxed the lowest structure and its references again, with no search of its own (so a looser form may be lower in it) and with the slab scaled to its own lattice, at 510 eV (570 for vdW-DF2). The free adsorbate is in a box, at Γ with 0.01 eV of smearing, relaxed from a conformer that the learned potential OrbMol chose. The DFT code's cutoffs are the middle of a smooth edge, and its single points have its search for lower electronic states. The slab's runs have no spin.", "slab": "The slab was cut from the bulk crystal, with 7 atomic layers, of which 4 are Ti. The lowest 3 are held at the bulk's places. A held layer of O covers its back. Its pattern was then repeated in a wider cell. Its cell has 84 Ti, 63 N, 42 O and 7 H, and one adsorbate on one side, which is 0.62 per nm².", "search": "The learned potential PET-MAD with D3 and another learned potential proposed poses from 240 starts and 48 further moves. DFT took a few steps in 10 trials, and went on to relax 5. The search was for the whole molecule, and didn't look for its reactions, whose products may lie much lower. Starts were put in contact, so a barrier may lie between the gas and a structure here.", "known_errors": "This sort of face wasn't checked against measurements. On others r²SCAN+rVV10 mostly bound small adsorbates too strongly, with mean errors of 23% for atoms, radicals and CO on bare metals, 31% for other molecules there and 41% on bare conducting compounds. Against the RPA on its own structures, on Cu, Ru, Mo and TiN, r²SCAN+rVV10 bound molecules more strongly by 0.42 eV on average (44%, in 38 cases), and atoms and radicals by 0.45 eV (12%, in 17). rev-vdW-DF2 did so by 21% and 13%. In 70 random cases, two searches that were at least as thorough as this one differed by over 0.05 eV in five (by up to 1.2 eV, or about 50%), and in a sixth only one of them found a minimum with the molecule whole. So a lower structure is missed in a few per cent or more. In 25 cases, 1.3 to 2 times the area moved the energy by 0.02 eV on average (1%), and 0.19 at most. On ten metallic faces two more held layers moved CO's and O's energies by 0.06 eV on average (2%), and by 0.13 at most.", "notes": ["The full, ordered layer is an idealised ending."], "adsorption_energy_eV": {"r²SCAN+rVV10": -1.28, "rev-vdW-DF2": -1.12, "vdW-DF2": -1.1}, "agreement": "The 3 functionals agree on the sign. They span 0.18 eV, or 14% of r²SCAN+rVV10's value.", "log10_of_the_desorption_rate_per_s": {"about": "Only an estimate, which takes the binding energy for the barrier. Its prefactor of 1e16 per second is assumed, and could be off by two or three powers of ten. Each 0.1 eV of error in the energy is about another, and r²SCAN+rVV10 mostly binds too strongly, so the true rate is probably higher, and may lie outside the range. A reaction may come first.", "150 °C": {"r²SCAN+rVV10": 1, "range_over_the_functionals": [1, 3]}, "300 °C": {"r²SCAN+rVV10": 5, "range_over_the_functionals": [5, 6]}}, "in_r²SCAN+rVV10": {"geometry": {"about": "A bond here is a distance within 0.4 Å of the sum of two covalent radii, or 0.3 Å with H.", "binding": "No atom of it is within bonding distance of the surface. It accepts 2 hydrogen bonds.", "hydrogen_bonds_ang": [{"surface O–H···O": 1.84}, {"surface O–H···O": 2.04}], "height_of_its_lowest_O_over_the_outermost_O_ang": 2.44, "its_most_changed_bonds_free_and_adsorbed_ang": {"O–H": [[1.03, 1.02]]}, "largest_move_in_the_slab_but_for_H_ang": {"Ti": 0.03}, "shortest_distance_to_its_periodic_images_ang": 5.19}, "parts_of_the_energy_eV": {"straining_the_slab": 0.07, "straining_the_adsorbate": 0.12, "between_its_periodic_images_without_the_slab": -0.01, "joining_the_two_in_those_shapes": -1.46}, "rVV10's_term_within_the_whole_eV": -0.73, "bader_charges_e": {"net_on_the_adsorbate's_atoms": 0.02, "at_its_closest_bonds_before_and_after": {"adsorbate O (which had bonds to 1 C)": [-1.19, -1.21], "surface H (which had bonds to 1 O)": [0.61, 0.65], "adsorbate O (which had bonds to 1 C and 1 H)": [-1.2, -1.21]}}, "dipole_of_the_free_adsorbate_debye": 2.77, "work_function_clean_and_covered_eV": [3.53, 3.2], "d_band_centre_of_the_clean_site_from_the_fermi_level_eV": {"Ti": 0.76}, "other_relaxed_structures": [{"binding": "No atom of it is within bonding distance of the surface, and it has no ordinary hydrogen bond.", "energy_from_the_same_zero_eV": -0.9}], "structure": {"about": "In Å, from the slab's nearest atom, with z along the outward normal.", "cell_ang": [[13.688, 0.0, 0.0], [-6.844, 11.855, 0.0], [0.0, 0.0, 34.0]], "adsorbate": ["C 1.56 -3.52 2.11", "C 0.99 -2.15 2.49", "C 1.90 -1.05 1.97", "C 0.89 -2.05 4.03", "C -0.43 -1.97 1.96", "O -0.77 -0.90 1.41", "C -1.40 -3.00 2.22", "C -2.74 -2.79 2.01", "O -3.16 -1.67 1.45", "C -3.81 -3.73 2.51", "C -3.87 -3.55 4.04", "C -3.46 -5.18 2.18", "C -5.18 -3.39 1.92", "H 1.00 -4.35 2.56", "H 2.59 -3.60 2.47", "H 1.56 -3.66 1.03", "H 1.51 -0.06 2.21", "H 2.02 -1.11 0.89", "H 2.89 -1.15 2.42", "H 0.27 -2.83 4.45", "H 0.48 -1.08 4.33", "H 1.90 -2.14 4.46", "H -1.09 -3.90 2.72", "H -2.32 -1.14 1.23", "H -4.10 -2.51 4.31", "H -4.66 -4.18 4.45", "H -2.93 -3.83 4.51", "H -4.25 -5.84 2.57", "H -3.40 -5.33 1.10", "H -2.52 -5.50 2.64", "H -5.93 -4.06 2.34", "H -5.19 -3.53 0.84", "H -5.48 -2.37 2.15"], "nearest_atoms_of_the_slab": ["H 0.00 0.00 0.00", "H -4.58 -1.51 0.00", "O 3.07 -0.37 -1.08", "O 1.10 -2.62 -1.07", "O -3.78 -4.31 -1.07", "O -6.71 -3.76 -1.07", "O -1.83 -2.06 -1.09", "H 4.03 -3.19 0.01", "O 0.12 0.18 -0.96", "O -4.74 -1.49 -0.96", "H -0.88 -4.80 0.01", "O 2.08 -5.44 -1.06", "H -5.74 -6.58 0.01", "O -2.81 -7.13 -1.06", "O -2.80 0.75 -1.07", "Ti 1.48 -0.97 -2.10", "O 4.04 -3.19 -0.95", "Ti -5.40 -4.80 -2.10", "Ti 2.33 -3.77 -2.09", "O -0.85 -4.87 -0.95", "Ti -2.56 -5.47 -2.09", "O -5.74 -6.57 -0.95", "Ti -6.46 -2.08 -2.07", "Ti -1.57 -0.38 -2.10", "Ti -3.40 -2.67 -2.11", "Ti -0.51 -3.11 -2.10", "Ti 4.38 -1.42 -2.09"]}}, "as_the_other_functionals_relaxed_it": {"rev-vdW-DF2": {"lattice_longer_by_percent": 0.1, "distance_from_its_H_to_Ti_ang": 3.14}, "vdW-DF2": {"lattice_longer_by_percent": 2.5, "distance_from_its_H_to_Ti_ang": 3.26}}, "orbital_levels_from_the_vacuum_eV": {"about": "An empty level within 1.2 eV of the vacuum is left out.", "r²SCAN+rVV10": {"free_adsorbate": {"highest_filled": -6.02, "lowest_empty": -1.98}}}, "runs_below": "They are those on the slab with its adsorbate, and any that ran out of memory. The references' had like inputs, and are left out with their warnings. The first steps were stopped after six on purpose, which the DFT code can call a failure.", "run_times": ["run in the DFT code that needed more memory, 2 runs: 260 to 372 s each on 8 vCPUs (AMD EPYC).", "relaxations with a learned potential, and not DFT (229 atoms): 65 s on one shared H100.", "search for poses with the learned potential PET-MAD-S 1.6.0 and D3 (229 atoms): 2,825 s on 16 vCPUs (AMD EPYC).", "r²SCAN+rVV10 first steps from several poses in the DFT code, 3 runs (229 atoms): 776 to 1,711 s each on 16 vCPUs (AMD EPYC).", "r²SCAN+rVV10 relaxation, 5 runs (229 atoms): 843 to 1,212 s each on 16 vCPUs (AMD EPYC).", "r²SCAN+rVV10 single point, 2 runs (229 atoms): 618 to 841 s each on 32 vCPUs (AMD EPYC).", "rev-vdW-DF2 relaxation (229 atoms): 738 s on 16 vCPUs (AMD EPYC).", "rev-vdW-DF2 single point (229 atoms): 181 s on 32 vCPUs (AMD EPYC).", "vdW-DF2 relaxation (229 atoms): 1,095 s on 16 vCPUs (AMD EPYC).", "vdW-DF2 single point (229 atoms): 270 s on 32 vCPUs (AMD EPYC)."]}